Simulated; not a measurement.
{"formula": "C16H12Br2N4Zn", "space_group": "P-1", "property": "Bader charges", "method": {"name": "r²SCAN+rVV10, with Bader's analysis of the density", "program": "our DFT code", "known_error": "In our tests on over 100 crystals, our DFT code's and VASP's mean charges of an element differed by 0.01 e in the median, and by about 0.3 e at most, in perchlorates, where our DFT code's match a calculation with all the electrons."}, "notes": ["Sites are numbered by element in the order of the structure's list, and are given only where an element's atoms differ by 0.05 e or more.", "A Bader charge is not an oxidation state: in a salt it's usually smaller, and in an alloy it also counts how the atoms share the space.", "Our own script averages the atoms' charges, and gives any maximum of the density on a bond between two like atoms of a non-metal or metalloid to those atoms.", "The remaining notes are on the crystal's structure and ground state.", "In a crystal of molecules, the gap in r²SCAN+rVV10 was typically 35 to 45% narrower than by G₀W₀ in our tests."], "values": {"mean_charges_e": {"Zn": 1.12, "C": 0.13, "N": -0.8, "H": 0.1, "Br": -0.64}, "charges_of_unlike_sites_e": {"C1": 0.6, "C2": 0.61, "C3": -0.02, "C4": -0.03, "C5": -0.02, "C6": -0.03, "C7": -0.02, "C8": 0.57, "C9": -0.03, "C10": 0.57, "C11": -0.01, "C12": 0.0, "C13": 0.0, "C14": -0.01, "C15": -0.01, "C16": -0.02, "N1": -0.75, "N2": -0.74, "N3": -0.85, "N4": -0.85, "H1": 0.07, "H2": 0.09, "H3": 0.11, "H4": 0.11, "H5": 0.1, "H6": 0.1, "H7": 0.09, "H8": 0.11, "H9": 0.13, "H10": 0.08, "H11": 0.13, "H12": 0.06}, "mean_basin_volumes_Å3": {"Zn": 12.6, "C": 10.4, "N": 14.1, "H": 6.4, "Br": 41.9}}, "structure": {"cell": {"a": 7.202, "b": 8.268, "c": 13.894, "alpha": 84.43, "beta": 76.31, "gamma": 88.35}, "sites": [["Zn", "2i", 0.0364, 0.1686, 0.2585], ["C", "2i", 0.1854, 0.6423, 0.154], ["C", "2i", 0.1915, 0.6234, 0.4848], ["C", "2i", 0.2193, 0.3569, 0.956], ["C", "2i", 0.2307, 0.2486, 0.6067], ["C", "2i", 0.3094, 0.3436, 0.666], ["C", "2i", 0.3102, 0.4982, 0.9114], ["C", "2i", 0.3226, 0.2114, 0.9653], ["C", "2i", 0.3398, 0.8015, 0.5985], ["C", "2i", 0.3396, 0.1999, 0.5187], ["C", "2i", 0.3826, 0.3652, 0.1686], ["C", "2i", 0.3858, 0.6508, 0.1158], ["C", "2i", 0.3875, 0.6609, 0.4515], ["C", "2i", 0.4664, 0.7559, 0.5111], ["C", "2i", 0.4824, 0.7939, 0.071], ["C", "2i", 0.4898, 0.5042, 0.124], ["C", "2i", 0.4978, 0.3895, 0.6369], ["N", "2i", 0.0801, 0.6705, 0.5661], ["N", "2i", 0.0933, 0.5086, 0.1936], ["N", "2i", 0.1584, 0.7606, 0.6231], ["N", "2i", 0.1957, 0.369, 0.2007], ["H", "2i", 0.0657, 0.355, 0.985], ["H", "2i", 0.0817, 0.2133, 0.6311], ["H", "2i", 0.0974, 0.7512, 0.1511], ["H", "2i", 0.1244, 0.5504, 0.4415], ["H", "2i", 0.2186, 0.3828, 0.7337], ["H", "2i", 0.2327, 0.6111, 0.9025], ["H", "2i", 0.2437, 0.1035, 1.0007], ["H", "2i", 0.2788, 0.129, 0.472], ["H", "2i", 0.3874, 0.8738, 0.6494], ["H", "2i", 0.402, 0.9061, 0.0671], ["H", "2i", 0.4509, 0.2477, 0.1785], ["H", "2i", 0.4394, 0.5366, 0.3189], ["Br", "2i", 0.1345, 0.9245, 0.8516], ["Br", "2i", 0.2588, 0.9767, 0.3031]], "relaxed_in": "r²SCAN+rVV10", "starting_structure": "a measured one from the Crystallography Open Database"}, "ground_state": {"method": "r²SCAN+rVV10", "program": "our DFT code", "energy_above_hull_meV_per_atom": 266, "magnetic_order": "none"}, "notes_on_the_results": {"notes": ["The remaining notes are on the crystal's structure and ground state.", "Its volume ends 6% smaller than in the measured structure from which it began. The calculation leaves out thermal and zero-point expansion."]}, "run_times": {"this_property": ["Our DFT code, r²SCAN+rVV10 single point with Bader charges (70 atoms, 60 k-points): 71 s on 16 vCPUs (Intel Xeon)."]}}